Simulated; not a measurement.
{"formula": "CsKZrS3", "space_group": "C2/c", "property": "point defect", "of": {"defect": "Ba on Cs's site"}, "method": {"name": "DD-RSH-CAM supercell at one k-point, with the atoms held where r²SCAN+rVV10 left them after a search in PBEsol, and corrected for its size", "program": "VASP 6.6.1, with our DFT code for the band gap and the permittivities, and pydefect 0.10.1 for the correction", "known_error": "Seventeen donors' levels were 0.19 eV from measured ones on average, but the six deeper than 0.1 eV were 0.4 off and the worst 1.7."}, "notes": ["Charges from +1 to −1 were calculated, in a supercell of 48 atoms whose images lie 11.3 Å apart. There, at one mean-value k-point, away from Γ, VASP relaxed ten defect structures with PBEsol, and then, with r²SCAN+rVV10, the best at each charge that the defect held. A relaxation stops, often at its first step in the second functional, once it is predicted to gain under 4 meV more in the first or 8 meV in the second, and that gain is counted. One that runs out of steps may have up to 50 meV left. The size correction (after Kumagai and Oba) uses a static permittivity of 7.5 to 14.9 by axis.", "VASP then ran DD-RSH-CAM on three of the defect's structures and on the perfect cell, with the atoms held. Those are the states that were stable in r²SCAN or might become so, and the hybrid hasn't tested any other charge. The valence-band top is the perfect cell's highest level, moved by r²SCAN's step from its k-point to the true top, and the gap of 4.0 eV is DD-RSH-CAM's by our DFT code. DD-RSH-CAM's share of exact exchange falls from 100% at short range to 25% at long range, which is the inverse of the crystal's electronic permittivity, and is half way between at 0.4 Å. Where a band edge is made of d levels whose shell isn't full, DD-RSH-CAM's gap can be far too wide: by 1 to 3 eV in the monoxides from MnO to NiO (Liu et al., 2020, J. Phys.: Condens. Matter 32, 015502). In our tests it is 0.7 eV too wide in TiO₂, whose shell is empty, and in LiCoO₂, whose cobalt has no moment, it is 6.5 eV where HSE06 gives 4.2.", "Only the nearest neighbours are listed, so longer bonds may be left out.", "The remaining notes are on the crystal's structure and ground state.", "The gap in r²SCAN+rVV10 is typically 20 to 30% too narrow, by our tests."], "caution": "Some of these results are doubtful; see the notes after them.", "values": {"host_band_gap_eV": 4.01, "stable_charges": [1, 0], "further_charges_may_be_stable": true, "transition_levels": [{"charges": "+1/0", "above_valence_band_eV": 3.24, "below_conduction_band_eV": 0.77}]}, "structure": {"cell": {"a": 7.427, "b": 14.812, "c": 6.937, "beta": 102.75}, "sites": [["Cs", "4e", 0, 0.2561, 0.25], ["K", "4e", 0, 0.5879, 0.25], ["Zr", "4e", 0, 0.9522, 0.25], ["S", "4e", 0, 0.792, 0.25], ["S", "8f", 0.2179, 0.0408, 0.5029]], "relaxed_in": "r²SCAN+rVV10", "starting_structure": "a calculated one from the Alexandria database"}, "ground_state": {"method": "r²SCAN+rVV10", "program": "our DFT code", "energy_above_hull_meV_per_atom": 22, "magnetic_order": "none"}, "notes_on_the_results": {"notes": ["As the Fermi level rises through the gap, the defect's charge goes from +1 to 0. (+1/0) lies 3.24 eV above the valence-band top and 0.77 eV below the conduction-band bottom. No negative state was found to be stable in the gap (but no starting structure put a second electron into the first one's distortion).", "Counting from the valence-band top, the study from r²SCAN+rVV10's energies, in HSE06's gap of 3.0 eV, has (+1/0) at 2.25 eV. That puts (+1/0) 0.75 eV below HSE06's conduction-band bottom. That study's energy at a charge of 0 isn't plain r²SCAN's, whose self-interaction tends to spread a carrier. The trapped electron's energy is taken from its orbital, as calculated in the same structure without that carrier.", "At a charge of +1, it has 6 S at 3.28 to 3.44 Å and 2 K at 4.34 Å, where Cs had 8 S at 3.54 to 3.85 Å and 2 K at 4.17 Å (of which 2 S are now 4.11 Å away), and lies 0.3 Å off the site. At a charge of 0, with one unpaired electron and 88% of the atoms' spin on two Zr, it has 6 S at 3.24 to 3.43 Å and 2 K at 4.33 Å, where Cs had 8 S at 3.54 to 3.85 Å and 2 K at 4.17 Å (of which 2 S are now 4.09 to 4.11 Å away), and lies 0.3 Å off the site.", "With self-interaction taken out, the study in r²SCAN traps an electron 0.75 eV from the conduction-band bottom, at a charge of 0. Methods can differ by half an eV or more on such a carrier, even on one structure.", "At a charge of −1 the extra electrons spread widely from each of the search's usual starting structures that settled in PBEsol, whose conduction band lies too low. A DX centre isn't ruled out."]}, "run_times": {"this_property": ["Our DFT code, r²SCAN DFPT permittivity and Born charges with their ground state (12 atoms, 45 k-points, further k-points of its own for the field's response): 10 s on 16 vCPUs (AMD EPYC).", "Our DFT code, RPA@r²SCAN dielectric matrix at one q-point with its ground state (12 atoms, 3 k-points, 1,552 empty bands, 150 eV screening cutoff): 30 s on 16 vCPUs (AMD EPYC).", "Our DFT code, DD-RSH-CAM single point (12 atoms, 24 k-points): 47 s on 16 vCPUs (AMD EPYC).", "Our DFT code, DD-RSH-CAM's screened stand-in single point with band energies (12 atoms, 24 k-points, bands at 2 k-points): 70 s on 16 vCPUs (AMD EPYC).", "Our DFT code, r²SCAN single point, 2 runs (12 atoms): 10 s (24 k-points) and 27 s (120 k-points) on 4 vCPUs (Intel Xeon).", "Our DFT code, r²SCAN single point with band energies (12 atoms, 24 k-points, bands at 82 k-points): 7 s on 16 vCPUs (AMD EPYC).", "Our DFT code, r²SCAN single point with band energies, 2 runs (12 atoms): 17 s (60 k-points, bands at 4 k-points) and 24 s (24 k-points, bands at 40 k-points) on 4 vCPUs (Intel Xeon).", "Our DFT code, HSE06 single point with band energies (12 atoms, 24 k-points, bands at 2 k-points): 57 s on 16 vCPUs (AMD EPYC).", "Our DFT code, r²SCAN DFPT Γ-point phonons, permittivity and Born charges with their ground state (12 atoms, 45 k-points, further k-points of its own for the field's response): 44 s on 16 vCPUs (AMD EPYC).", "pydefect, finite-size charge corrections, 19 runs: 2 to 4 s each on 4 vCPUs (AMD EPYC), summing to 42 s.", "Its runs, timed or not, include those on the perfect crystal, and the semilocal search for the defect's structures."]}}